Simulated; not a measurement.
{"formula": "Cd2URuO8", "space_group": "Cmmm", "property": "band gap", "method": {"name": "HSE06, without phonons or spin–orbit coupling, but for the values that name the coupling", "program": "dft", "known_error": "In our three tests on gaps that end in an empty f level, HSE06 without spin–orbit coupling lay 0 to 1.1 eV above the measured optical gap."}, "notes": ["In our tests on eight semiconductors of Ru or Ir, HSE06's gaps were 0.3 eV wider than measured on average, and r²SCAN's were the nearer in six.", "HSE06's band edges were sought on its k-mesh, at points where the ground state's bands lie at or near their edges, and where its own levels pointed to a narrower gap. So a place that symmetry doesn't fix is usually taken from those bands, and is only rough.", "The change that spin–orbit coupling makes to the gap is from HSE06 made self-consistent with it.", "Coordinates of k are in the reciprocal axes of the conventional cell."], "caution": "The crystal's structure or ground state is in some doubt; see the notes after the results.", "structure": {"cell": {"a": 6.942, "b": 7.065, "c": 6.51}, "sites": [["Cd", "4k", 0, 0, 0.2584], ["U", "2b", 0.5, 0, 0], ["Ru", "2c", 0.5, 0, 0.5], ["O", "4g", 0.2178, 0, 0], ["O", "4h", 0.2448, 0, 0.5], ["O", "8n", 0, 0.3152, 0.2649]], "relaxed_in": "r²SCAN", "starting_structure": "a calculated one from the Alexandria database"}, "values": {"band_gap_eV": 0.97, "gap_type": "indirect", "valence_top_at": "near k = (0.32, 0, 0.5)", "conduction_bottom_at": "near k = (0.68, 0, 0.5)", "least_direct_gap_eV": 1.14, "least_direct_gap_at": "near k = (0.55, 0, 0.5)", "band_gap_with_spin_orbit_eV": 0.99, "least_direct_gap_with_spin_orbit_eV": 1.15}, "ground_state": {"method": "r²SCAN", "program": "dft", "energy_above_hull_meV_per_atom": 93, "band_gap_eV": 0.0, "band_gap_with_spin_orbit_eV": 0.0, "magnetic_order": "none"}, "notes_on_the_results": {"notes": ["The structure was relaxed as a metal's, since r²SCAN leaves it no gap.", "The remaining notes are on the crystal's structure and ground state.", "The ground state's bands, in r²SCAN, touch or overlap only slightly, and that functional can close a real gap."]}, "run_times": {"this_property": ["HSE06 single point with band energies (12 atoms, 108 k-points, bands at 7 k-points): 68 s on 16 vCPUs (AMD EPYC).", "HSE06 single point (12 atoms, 108 k-points): 22 s on 16 vCPUs (AMD EPYC).", "HSE06+SOC single point with band energies (12 atoms, 108 k-points, bands at 3 k-points): 4.9 min on 32 vCPUs (Intel Xeon).", "Together these used 3.0 vCPU-hours."]}}